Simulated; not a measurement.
{"formula": "C28H28N2O4", "space_group": "P-1", "property": "spin–orbit splittings at the band edges", "method": {"name": "r²SCAN with spin–orbit coupling", "program": "dft", "known_error": "In our tests on 11 semiconductors with no atom heavier than tellurium, r²SCAN's split-off energies were typically 5% under the measured ones (in Carrier and Wei, arXiv:cond-mat/0403409), while its gaps are usually too narrow, and its spin splittings have had only one test against measurement (Sakano et al., arXiv:1205.3005)."}, "notes": ["The bands, and so the gap, were made self-consistent with spin–orbit coupling, with no atom moved.", "The crystal has an inversion, which with time reversal keeps every level twofold, so no band's spins are split.", "Coordinates of k are in the reciprocal axes of the conventional cell.", "The remaining notes are on the crystal's structure and ground state.", "In a crystal of molecules, the gap in r²SCAN+rVV10 was typically 35 to 45% narrower than by G₀W₀ in our tests."], "structure": {"cell": {"a": 6.847, "b": 8.317, "c": 10.509, "alpha": 107.76, "beta": 106.96, "gamma": 91.17}, "sites": [["C", "2i", 0.006, 0.3748, 0.2696], ["C", "2i", 0.009, 0.9209, 0.1545], ["C", "2i", 0.0648, 0.5717, 0.8494], ["C", "2i", 0.0714, 0.7485, 0.5633], ["C", "2i", 0.0835, 0.0361, 0.9784], ["C", "2i", 0.1397, 0.2624, 0.5064], ["C", "2i", 0.1407, 0.6988, 0.6858], ["C", "2i", 0.2158, 0.209, 0.6304], ["C", "2i", 0.2175, 0.3889, 0.3434], ["C", "2i", 0.2705, 0.5944, 0.9235], ["C", "2i", 0.2814, 0.3311, 0.4557], ["C", "2i", 0.3509, 0.7228, 0.7646], ["C", "2i", 0.4144, 0.6727, 0.882], ["C", "2i", 0.4408, 0.2024, 0.6918], ["H", "2i", 0.0474, 0.4876, 0.1187], ["H", "2i", 0.1051, 0.0311, 0.2391], ["H", "2i", 0.1025, 0.8158, 0.1369], ["H", "2i", 0.1688, 0.1504, 0.0634], ["H", "2i", 0.1385, 0.8288, 0.4305], ["H", "2i", 0.1932, 0.9445, 0.9609], ["H", "2i", 0.3287, 0.4435, 0.3083], ["H", "2i", 0.3233, 0.5534, 1.0151], ["H", "2i", 0.4448, 0.3387, 0.5076], ["H", "2i", 0.4605, 0.7834, 0.7321], ["H", "2i", 0.4677, 0.1382, 0.7702], ["H", "2i", 0.4249, 0.3037, 0.0548], ["H", "2i", 0.5045, 0.1359, 0.609], ["H", "2i", 0.5223, 0.3312, 0.7413], ["O", "2i", 0.1581, 0.1289, 0.804], ["O", "2i", 0.215, 0.8068, 0.52], ["N", "2i", 0.0791, 0.1706, 0.6827]], "relaxed_in": "r²SCAN+rVV10", "starting_structure": "a measured one from the Crystallography Open Database"}, "values": {"r²SCAN_gap_without_the_coupling_eV": 2.69, "r²SCAN_gap_with_the_coupling_eV": 2.69, "valence_top_at": "zone-boundary point k = (0, 0, 0.5)", "conduction_bottom_at": "zone-boundary point k = (0, 0.5, −0.5)", "valence_spin_splitting_meV": 0, "valence_spin_splitting_coefficient_α_eV_Å": 0, "conduction_spin_splitting_meV": 0, "conduction_spin_splitting_coefficient_α_eV_Å": 0}, "ground_state": {"method": "r²SCAN+rVV10", "program": "dft", "energy_above_hull_meV_per_atom": 210, "magnetic_order": "none"}, "notes_on_the_results": {"notes": ["Without the coupling, neither edge is a threefold level that lies clear of the other bands, so no split-off energy is given.", "The remaining notes are on the crystal's structure and ground state.", "Its volume ends 8% smaller than in the measured structure from which it began. The calculation leaves out thermal and zero-point expansion."]}, "run_times": {"this_property": ["r²SCAN single point, 2 runs (62 atoms): 8 s (24 k-points) and 16 s (84 k-points) on 16 vCPUs (AMD EPYC).", "r²SCAN single point with band energies, 2 runs (62 atoms, 24 k-points): 16 s (bands at 44 k-points) and 22 s (bands at 94 k-points) on 16 vCPUs (AMD EPYC).", "r²SCAN+SOC single point with band energies (62 atoms, 24 k-points, with a search for the band edges over many further k-points): 30 s on 16 vCPUs (AMD EPYC).", "Together these used 25 vCPU-minutes."]}}